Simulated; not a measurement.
{"material": "amorphous Al₃₈Hf₃₇Si₂₅ oxide", "family": "amorphous high-κ oxides", "design": {"base": "Al", "second": "Hf", "second_percent": 37, "third": "Si", "third_percent": 25, "fourth": null, "fourth_percent": 0, "nitrogen": 0}, "nominal_atomic_percent": {"Al": 13.52, "Hf": 13.17, "O": 64.41, "Si": 8.9}, "method": "The learned potential PET-MAD-S 1.6 cooled 6 melts of about 101 atoms (starting temperature 3800 to 4400 K) at 83 to 96 K/ps, with its pressure corrected to DFT's, to 45% of their starting temperature, and then to 300 K in a few ps. r²SCAN+rVV10 then relaxed each glass's atoms and volume at 0 K. Springs kept the hot anions from pairing. So fast a quench leaves more disorder than a real glass has, and the composition may really crystallise or unmix. VASP then calculated the cells in r²SCAN+rVV10 at one k-point, without spin. A cell counts as relaxed if no force is over 0.15 eV/Å. A learned potential proposes how the ions follow a strain or a field, and directions in which it slides are pinned. That can leave one cell's modulus a fifth too high. The moduli are Voigt's averages, an upper bound. Neighbours are counted within 1.32 times the cation's usual distance to its three nearest anions, and their means are over the cations. The mean bond length averages each kind of bond's median. The formation energy is from the elements' crystals and molecules, whose runs had their own cutoff and k-meshes, with no correction. The electrons' responses are plain r²SCAN's. The spectrum is of independent electrons on a finer mesh, with the empty bands raised by HSE06's shift. Tauc's line is fitted where α is 30,000 to 200,000 per cm, and no gap is given where it ends well below the cells' lowest transitions. The index is at 633 nm, from ε∞ in a finite field, with that spectrum's dispersion.", "check_against_measurements": {"summary": "Against measurements on dense films and bulk glasses of oxides and oxynitrides, this method's mean error, and its root-mean-square error in a change, were: density 1% low and 5% (45 cases); Young's modulus 18% low and 21% (29 cases); index 1% high and 3% (34 cases); dielectric constant κ 3% low and 37% (76 cases); Tauc gap 13% low and 23% (31 cases, and 1 with no value). Over amorphous materials of all sorts, they were 1% high and 2% for 50 bond lengths, and 1% high and 13% for 53 coordination numbers. No formation energy or thermal conductivity was compared.", "properties": {"density": {"bar": "met", "least_change_taken_as_resolved": "12%"}, "Young's modulus": {"bar": "missed, with an error in a change of 21% (23% among films), against a bar of 11% and 64% for predicting no change", "least_change_taken_as_resolved": "26%"}, "refractive index": {"bar": "missed, with an error in a change of 4.1% among films, against a bar of 3.5% and 19% for predicting no change", "least_change_taken_as_resolved": "7%"}, "dielectric constant κ": {"bar": "missed, with an error in a change of 37% (45% among films), against a bar of 15% and 90% for predicting no change", "least_change_taken_as_resolved": "57%"}, "Tauc gap": {"bar": "missed, with an error in a change of 23%, against a bar of 9% and 39% for predicting no change", "least_change_taken_as_resolved": "26%"}, "mean bond length": {"bar": "missed, with an error in a change of 2.7% among films, against a bar of 2% and 22% for predicting no change", "least_change_taken_as_resolved": "4%"}, "mean coordination number": {"bar": "missed, with an error in a change of 13% (15% among films), against a bar of 10% and 69% for predicting no change", "least_change_taken_as_resolved": "17%"}}}, "density_g_per_cm3": {"mean": 5.37, "standard_error": 0.045, "cells": 6}, "youngs_modulus_gpa": {"mean": 118.904, "standard_error": 3.029, "cells": 6}, "refractive_index": {"mean": 1.775, "standard_error": 0.004, "cells": 4}, "static_dielectric_constant": {"mean": 9.512, "standard_error": 0.257, "cells": 4}, "tauc_gap_ev": {"mean": 6.076, "standard_error": 0.028, "cells": 4}, "mean_coordination": {"mean": 4.958, "standard_error": 0.031, "cells": 6}, "mean_bond_length_angstrom": {"mean": 1.906, "standard_error": 0.003, "cells": 6}, "formation_energy_ev_per_atom": {"mean": -3.32, "standard_error": 0.005, "cells": 6}, "reuss_lower_bound_on_youngs_modulus_gpa": 108.824, "neighbours": {"Al": {"O": {"number": 4.341, "median_distance_angstrom": 1.793}}, "Hf": {"O": {"number": 6.2, "median_distance_angstrom": 2.11}}, "O": {"Al": {"number": 0.91, "median_distance_angstrom": 1.793}, "Hf": {"number": 1.269, "median_distance_angstrom": 2.11}, "Si": {"number": 0.56, "median_distance_angstrom": 1.63}}, "Si": {"O": {"number": 4.056, "median_distance_angstrom": 1.63}}}, "spectrum": {"note": "Near and below the gap it includes the defect states that so fast a quench leaves.", "photon_energy_ev": [5.1, 5.6, 6.1, 6.6, 7.1, 7.6, 8.1, 8.6, 9.1], "epsilon_2": [0.0, 0.002, 0.038, 0.236, 0.802, 1.625, 2.445, 2.815, 2.98]}, "notes_on_the_results": {"remarks": ["HSE06's highest filled and lowest empty levels at Γ, which may be a defect's, lie 5.66, 5.62, 5.89, 5.65 eV apart in the cells. It puts the six levels on each side of the gap 1.17 eV further apart, on average, than r²SCAN does.", "Tauc's line is fitted to the cells' mean r²SCAN spectrum of independent electrons, raised by that much, where α is 30,000 to 200,000 cm⁻¹. α first reaches 10,000 cm⁻¹ at 6.30 eV and 100,000 cm⁻¹ at 7.00 eV.", "The cells' own indices are 1.764, 1.773, 1.783, 1.780, and those cells' mean density is 5.332 g/cm³."]}, "run_times": ["melt and quench on the learned potential PET-MAD-S 1.6 (with VASP's single points, to correct its pressure), 6 runs (96 to 104 atoms): 4,236 to 12,791 s each on 4 vCPUs (AMD EPYC, Intel Xeon).", "r²SCAN+rVV10 relaxation in VASP, 6 runs (96 to 104 atoms): 194 to 612 s each on 16 vCPUs (AMD EPYC, Intel Xeon).", "r²SCAN response to a field in VASP, 4 runs (101 to 104 atoms): 1,368 to 1,709 s each on 16 vCPUs (AMD EPYC).", "r²SCAN+rVV10 force constants in VASP, 4 runs (101 to 104 atoms): 686 to 754 s each on 16 vCPUs (AMD EPYC).", "r²SCAN+rVV10 elastic constants in VASP, 6 runs (96 to 104 atoms): 592 to 1,403 s each on 16 vCPUs (AMD EPYC, Intel Xeon).", "HSE06 levels in VASP, 4 runs (101 to 104 atoms): 127 to 223 s each on 16 vCPUs (AMD EPYC, Intel Xeon).", "r²SCAN optical spectrum in VASP, 4 runs (101 to 104 atoms): 359 to 727 s each on 16 vCPUs (AMD EPYC, Intel Xeon)."]}